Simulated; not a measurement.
{"subject": "Diffusion of As along the coincidence interface of Mo(001) with TiN(001)", "series": ["Solutes and the host's own atoms diffusing along the coincidence interface of Mo(001) with TiN(001), in which the moving element changes", "Diffusion of As along interfaces of Mo (bcc), in which the liner or cap changes"], "method": "Plane-wave PAW r²SCAN, at a cutoff of 510 eV, with no spin–orbit coupling, zero-point energy, tunnelling or entropy. The periodic cell has 146 sites and one defect, 8.9 Å from its images. Its size is fixed, as are the atoms at its second interface, 15.0 Å away through the Mo and 8.6 Å on the other side. The perfect crystal's cell has 128 sites, and meshes that are about as dense. A learned potential proposed the defect's forms and the hops between them, some of several atoms at once, from 4.5 Å into the Mo, where heights are negative, to 1.0 Å beyond the interface. The guest wasn't tried on the sites of the TiN or inside that, where it may lie lower. An optimiser of ours then relaxed on r²SCAN's forces the forms that might be lowest, and the forms and saddles of the lowest routes, aiming at 0.03 eV/Å, on 5 k-points and with a Gaussian smearing of 0.25 eV. Those runs had no spin. It passed by those of the host's hops that the potential, corrected by the case's DFT results, put about 0.3 eV or more under their route's top. For some lesser hop it found only a path that stays under the route's top, and no saddle. Hops in which atoms pass from site to site in a ring round the cell were left out. Each relaxed hop was traced from end to end, in steps that move no atom by more than about 1 Å, so a short one may have no points but its ends and its top. No frequencies were calculated. Each energy is a single point on 33 k-points, with a search for lower electronic states, extrapolated from a smearing of 0.15 eV. There the program solves a few k-points and interpolates to the rest, and the search's trials take a coarser mesh. The other methods are such single points on r²SCAN's deciding structures, on 33 k-points, scaled to their own volume of Mo: PBEsol (480 eV, lengths × 0.9932) and RPBE (480 eV, lengths × 1.008). Lengths, charges and moments are r²SCAN's. A route is a chain of hops that carries As on without end, at least partly along the named direction, and its migration barrier is its highest point over that defect's lowest form. A guest and its vacancy or extra atom travel together, within about half the cell's width, so routes on which they part are left out. Each activation energy counts from the lowest state in its own cell, so where the interface binds the mover it can have a higher one than the crystal and still carry more. An activation energy adds the cost of forming that defect from the lowest state of As in the same cell, with the host's atoms taken from or given to the perfect crystal.", "known_errors": "In random cases without a gap, a second search, twice as hard and on another potential, changed the easiest direction's value by 0.03 eV on average (2% of the mean value), and by over 0.1 eV in 4 of 32, and the other direction's by 0.02 eV on average (1% of the mean value), and by over 0.1 eV in 3 of 32. In tests, mostly of metals' grain boundaries, a new search in a cell of about twice the area changed the easiest direction's value by 0.15 eV on average (8% of the mean value), and by over 0.1 eV in 7 of 12, and the other direction's by 0.13 eV on average (6% of the mean value), and by over 0.1 eV in 3 of 11. One ordered boundary or interface at 0 K isn't a real one, which is more disordered and has many routes.", "lab_check": "This sort missed its lab check, of activation energies along wires' interfaces. Differences between liners or caps were off by 0.39 eV, or 128% of their measured size. Real liners and caps are often amorphous, and ours are crystals.", "clean_interface": {"method": "r²SCAN", "surface_cells_of_wire_and_partner": [8, 9], "angle_between_their_shortest_lattice_vectors_deg": 45.0, "wire_strain_percent": 0, "partner_principal_strains_percent": [-0.7, -0.7], "wire_thickness_A": 15.0, "partner_thickness_A": 8.7, "wire_atoms_in_a_full_layer": 8, "wire_atoms_added_at_the_interface": 2, "wires_outer_layers": [{"atoms": 10, "spacing_from_the_partners_first_layer_A": 2.23}], "pairs_across_the_interface": {"Mo-N": {"shortest_A": 2.03, "within_2.7_A": {"pairs_per_nm2": 11.3, "mean_A": 2.19}}, "Mo-Ti": {"shortest_A": 2.56, "within_3.77_A": {"pairs_per_nm2": 46.6, "mean_A": 3.04}}}, "work_of_separation_J_m2": 2.38, "parted_face": "The faces keep the interface's own arrangement or number of atoms, so they aren't both perfect.", "work_of_adhesion_against_a_perfect_face_J_m2": 2.26, "work_of_parting_one_layer_within_the_wire_J_m2": 4.89, "found_by": "learned potentials' searches over translations and the number of the wire's atoms, with the lowest forms relaxed in r²SCAN. The orientation and termination were chosen, and the interface was kept sharp."}, "in_the_perfect_crystal": [{"defect": "As on a site", "searched": {"PET-MAD": {"starts": 5, "forms": 1}, "r²SCAN": {"forms": 1}}, "forms": [{"form": "A", "As": {"neighbours_A": {"Mo": [2.74, 2.75, 2.75, 2.75, 2.75, 2.75, 2.75, 2.75, 3.14, 3.14, 3.14, 3.14, 3.14, 3.15]}, "next_atom_beyond_those_A": 4.46, "Voronoi_volume_A3": 15.9, "from_the_nearest_Mo_site_A": 0.0, "Bader_charge_e": -0.84}, "over_the_lowest_form_eV": {"r²SCAN": 0.0}}], "lowest_form_over_the_lowest_state_of_As_here_eV": {"r²SCAN": 0.0, "PBEsol": 0.0, "RPBE": 0.0}}, {"defect": "As in place of Mo, with one Mo vacancy", "searched": {"PET-MAD": {"starts": 25, "forms": 5, "paths": 11}, "r²SCAN": {"forms": 2, "paths": 2}}, "forms": [{"form": "A", "As": {"neighbours_A": {"Mo": [2.68, 2.68, 2.68, 2.83, 2.83, 2.83, 2.95, 2.98, 2.98, 2.98, 3.29, 3.29, 3.29]}, "next_atom_beyond_those_A": 4.25, "Voronoi_volume_A3": 17.8, "from_the_nearest_Mo_site_A": 0.25, "Bader_charge_e": -0.81}, "emptiest_Mo_site_before_it_was_emptied": {"neighbours_A": {"Mo": [2.73, 2.73, 2.73, 2.73, 2.73, 2.73, 2.73, 2.73, 3.15, 3.15, 3.15, 3.15, 3.15, 3.15]}, "next_atom_beyond_those_A": 4.46, "Voronoi_volume_A3": 15.6}, "nearest_atom_to_that_site_now_A": 2.48, "As_to_that_A": 2.48, "over_the_lowest_form_eV": {"r²SCAN": 0.0}}, {"form": "B", "As": {"neighbours_A": {"Mo": [2.71, 2.71, 2.71, 2.71, 2.78, 2.78, 2.78, 2.78, 3.13, 3.13, 3.13, 3.13, 3.22]}, "next_atom_beyond_those_A": 4.39, "Voronoi_volume_A3": 16.2, "from_the_nearest_Mo_site_A": 0.07, "Bader_charge_e": -0.89}, "emptiest_Mo_site_before_it_was_emptied": {"neighbours_A": {"Mo": [2.73, 2.73, 2.73, 2.73, 2.73, 2.73, 2.73, 2.73, 3.15, 3.15, 3.15, 3.15, 3.15, 3.15]}, "next_atom_beyond_those_A": 4.46, "Voronoi_volume_A3": 15.6}, "nearest_atom_to_that_site_now_A": 2.7, "As_to_that_A": 3.08, "over_the_lowest_form_eV": {"r²SCAN": 0.33}}], "lowest_form_over_the_lowest_state_of_As_here_eV": {"r²SCAN": 2.51, "PBEsol": 2.51, "RPBE": 2.27}, "main_hops": [{"hop": 1, "between_forms": ["A", "A"], "atoms_that_move_A": [["As", 2.24]], "As_at_the_top": {"neighbours_A": {"Mo": [2.62, 2.63, 2.63, 2.63, 2.63, 2.63]}, "next_atom_beyond_those_A": 3.42, "Voronoi_volume_A3": 19.2, "Bader_charge_e": -0.67}, "top_over_its_two_ends_eV": {"r²SCAN": [0.37, 0.37]}, "top_over_the_lowest_form_eV": {"r²SCAN": 0.37}}, {"hop": 2, "between_forms": ["A", "B"], "atoms_that_move_A": [["Mo", 2.71]], "Mo_at_the_top": {"neighbours_A": {"As": [2.65], "Mo": [2.66, 2.66, 2.67, 2.69, 2.69]}, "next_atom_beyond_those_A": 3.28, "Voronoi_volume_A3": 19.3, "Bader_charge_e": 0.2}, "top_over_its_two_ends_eV": {"r²SCAN": [1.57, 1.25]}, "top_over_the_lowest_form_eV": {"r²SCAN": 1.57}}], "lowest_route_in_any_direction": {"hops_in_a_repeat": 5, "repeat_A": 2.74, "highest_hop": 2, "migration_barrier_eV": {"r²SCAN": 1.57, "PBEsol": 1.42, "RPBE": 1.38}}}, {"defect": "As as an interstitial, or on a site beside an interstitial Mo atom", "not_calculated": "The learned potential put this defect's forms, and any routes that it found, over 1 eV above another's."}], "at_the_interface": [{"defect": "As on a site", "searched": {"PET-MAD": {"starts": 29, "forms": 13}, "r²SCAN": {"forms": 1}}, "forms": [{"form": "A", "As": {"height_A": -1.76, "neighbours_A": {"Ti": [2.63], "Mo": [2.65, 2.65, 2.65, 2.66, 2.77, 2.77, 2.77, 2.78, 2.78]}, "next_atom_beyond_those_A": 3.48, "Voronoi_volume_A3": 15.2, "from_the_nearest_Mo_site_A": 0.07, "Bader_charge_e": -1.13}, "over_the_lowest_form_eV": {"r²SCAN": 0.0}}], "lowest_form_over_the_lowest_state_of_As_here_eV": {"r²SCAN": 0.0, "PBEsol": 0.0, "RPBE": 0.0}}, {"defect": "As in place of Mo, with one Mo vacancy", "searched": {"PET-MAD": {"starts": 197, "forms": 211, "paths": 369}, "r²SCAN": {"forms": 13, "paths": 6, "further_tops_looked_at": 11}}, "forms": [{"form": "A", "As": {"height_A": -1.65, "neighbours_A": {"Mo": [2.62, 2.62, 2.63, 2.64, 2.82, 2.9, 2.91, 2.93, 2.94], "Ti": [2.72], "N": [3.34, 3.34, 3.37, 3.37]}, "next_atom_beyond_those_A": 3.98, "Voronoi_volume_A3": 16.5, "from_the_nearest_Mo_site_A": 0.18, "Bader_charge_e": -0.97}, "emptiest_Mo_site_before_it_was_emptied": {"height_A": -0.82, "neighbours_A": {"N": [2.04]}, "next_atom_beyond_those_A": 2.52, "Voronoi_volume_A3": 15.1}, "nearest_atom_to_that_site_now_A": 1.56, "As_to_that_A": 4.72, "host_atoms_well_off_their_sites": 1, "over_the_lowest_form_eV": {"r²SCAN": 0.0}}, {"form": "B", "As": {"height_A": -1.65, "neighbours_A": {"Mo": [2.62, 2.62, 2.63, 2.64, 2.82, 2.91, 2.91, 2.93, 2.93], "Ti": [2.72], "N": [3.34, 3.35, 3.36, 3.37]}, "next_atom_beyond_those_A": 3.99, "Voronoi_volume_A3": 16.5, "from_the_nearest_Mo_site_A": 0.18, "Bader_charge_e": -0.97}, "emptiest_Mo_site_before_it_was_emptied": {"height_A": -0.82, "neighbours_A": {"N": [2.03]}, "next_atom_beyond_those_A": 2.51, "Voronoi_volume_A3": 15.1}, "nearest_atom_to_that_site_now_A": 1.5, "As_to_that_A": 4.71, "host_atoms_well_off_their_sites": 1, "over_the_lowest_form_eV": {"r²SCAN": 0.06}}, {"form": "C", "As": {"height_A": -1.65, "neighbours_A": {"Mo": [2.53, 2.53, 2.61, 2.61, 2.66, 2.66, 2.9, 3.17], "Ti": [2.83], "N": [3.1]}, "next_atom_beyond_those_A": 3.63, "Voronoi_volume_A3": 16.4, "from_the_nearest_Mo_site_A": 0.69, "Bader_charge_e": -0.96}, "emptiest_Mo_site_before_it_was_emptied": {"height_A": -1.83, "neighbours_A": {"Ti": [2.56], "Mo": [2.6, 2.61, 2.61, 2.61, 2.74, 2.86, 2.86, 2.86, 2.86]}, "next_atom_beyond_those_A": 3.54, "Voronoi_volume_A3": 15.3}, "nearest_atom_to_that_site_now_A": 2.46, "As_to_that_A": 3.31, "over_the_lowest_form_eV": {"r²SCAN": 0.06}}, {"form": "D", "As": {"height_A": -1.57, "neighbours_A": {"Mo": [2.55, 2.56, 2.63, 2.68, 2.73, 2.96, 3.1], "Ti": [2.8], "N": [3.07]}, "next_atom_beyond_those_A": 3.25, "Voronoi_volume_A3": 17.6, "from_the_nearest_Mo_site_A": 0.74, "Bader_charge_e": -0.92}, "emptiest_Mo_site_before_it_was_emptied": {"height_A": -0.82, "neighbours_A": {"N": [2.04]}, "next_atom_beyond_those_A": 2.52, "Voronoi_volume_A3": 15.1}, "nearest_atom_to_that_site_now_A": 2.0, "As_to_that_A": 2.31, "over_the_lowest_form_eV": {"r²SCAN": 0.85}}, {"form": "E", "As": {"height_A": -1.64, "neighbours_A": {"Mo": [2.47, 2.51, 2.59, 2.6, 2.73, 2.83, 2.95, 3.07], "Ti": [2.84], "N": [3.09]}, "next_atom_beyond_those_A": 3.5, "Voronoi_volume_A3": 16.7, "from_the_nearest_Mo_site_A": 1.33, "Bader_charge_e": -0.93}, "emptiest_Mo_site_before_it_was_emptied": {"height_A": -1.19, "neighbours_A": {"N": [2.32], "Mo": [2.6, 2.6, 2.67, 2.67, 2.86], "Ti": [2.77]}, "next_atom_beyond_those_A": 3.14, "Voronoi_volume_A3": 16.3}, "nearest_atom_to_that_site_now_A": 2.22, "As_to_that_A": 3.41, "over_the_lowest_form_eV": {"r²SCAN": 1.97}}], "lowest_form_over_the_lowest_state_of_As_here_eV": {"r²SCAN": 0.61, "PBEsol": 0.77, "RPBE": 0.52}, "main_hops": [{"hop": 1, "between_forms": ["E", "D"], "atoms_that_move_A": [["As", 3.11], ["Mo", 0.82]], "As_at_the_top": {"height_A": -1.18, "neighbours_A": {"Mo": [2.38, 2.45, 2.72, 2.78], "N": [2.56], "Ti": [2.83]}, "next_atom_beyond_those_A": 3.09, "Voronoi_volume_A3": 18.4, "Bader_charge_e": -0.78}, "top_over_its_two_ends_eV": {"r²SCAN": [0.31, 1.44]}, "top_over_the_lowest_form_eV": {"r²SCAN": 2.28}}], "lowest_route_along_[010]": {"hops_in_a_repeat": 20, "repeat_A": {"[010]": 6.3, "[-100]": 6.3}, "highest_hop": 1, "migration_barrier_eV": {"r²SCAN": 2.28, "PBEsol": 2.22, "RPBE": 1.97}}, "lowest_route_along_[-100]": {"hops_in_a_repeat": 20, "repeat_A": {"[010]": 6.3, "[-100]": 6.3}, "highest_hop": 1, "migration_barrier_eV": {"r²SCAN": 2.28, "PBEsol": 2.22, "RPBE": 1.97}}}, {"defect": "As as an interstitial, or on a site beside an interstitial Mo atom", "searched": {"PET-MAD": {"starts": 259, "forms": 99, "paths": 884}, "r²SCAN": {"forms": 9, "paths": 6, "further_tops_looked_at": 32}}, "forms": [{"form": "A", "As": {"height_A": -1.86, "neighbours_A": {"Mo": [2.48, 2.48, 2.51, 2.6, 2.6, 2.65, 2.65, 2.77, 2.79], "Ti": [2.92]}, "next_atom_beyond_those_A": 3.6, "Voronoi_volume_A3": 13.8, "from_the_nearest_Mo_site_A": 0.16, "Bader_charge_e": -1.08}, "Mo_atom_farthest_off_a_site": {"height_A": -2.32, "neighbours_A": {"Mo": [2.46, 2.53, 2.55, 2.59, 2.72, 2.76, 2.81, 2.91]}, "next_atom_beyond_those_A": 3.17, "Voronoi_volume_A3": 15.8, "from_the_nearest_Mo_site_A": 1.58}, "As_to_that_A": 4.22, "host_atoms_well_off_their_sites": 2, "over_the_lowest_form_eV": {"r²SCAN": 0.0}}, {"form": "B", "As": {"height_A": -0.88, "neighbours_A": {"Ti": [2.38, 2.78], "Mo": [2.45, 2.45, 2.51, 2.51, 2.65, 2.65], "N": [2.76, 2.78]}, "next_atom_beyond_those_A": 3.41, "Voronoi_volume_A3": 13.3, "from_the_nearest_Mo_site_A": 2.01, "Bader_charge_e": -0.98}, "over_the_lowest_form_eV": {"r²SCAN": 0.83}}, {"form": "C", "As": {"height_A": -1.95, "neighbours_A": {"Mo": [2.35, 2.35, 2.42, 2.51, 2.67, 2.7, 2.79, 2.8, 2.86]}, "next_atom_beyond_those_A": 3.08, "Voronoi_volume_A3": 13.5, "from_the_nearest_Mo_site_A": 1.57, "Bader_charge_e": -1.01}, "over_the_lowest_form_eV": {"r²SCAN": 1.44}}], "lowest_form_over_the_lowest_state_of_As_here_eV": {"r²SCAN": 1.65, "PBEsol": 1.42, "RPBE": 1.42}, "main_hops": [{"hop": 1, "between_forms": ["B", "C"], "atoms_that_move_A": [["As", 1.72], ["Mo", 1.08], ["Mo", 0.95]], "As_at_the_top": {"height_A": -1.24, "neighbours_A": {"Mo": [2.35, 2.38, 2.41, 2.52, 2.53], "Ti": [2.48]}, "next_atom_beyond_those_A": 2.96, "Voronoi_volume_A3": 14.3, "Bader_charge_e": -0.94}, "top_over_its_two_ends_eV": {"r²SCAN": [1.45, 0.83]}, "top_over_the_lowest_form_eV": {"r²SCAN": 2.27}}], "lowest_route_along_[010]": {"hops_in_a_repeat": 6, "repeat_A": {"[010]": 6.3, "[-100]": 6.3}, "highest_hop": 1, "migration_barrier_eV": {"r²SCAN": 2.27, "PBEsol": 2.54, "RPBE": 2.18}}, "lowest_route_along_[-100]": {"hops_in_a_repeat": 6, "repeat_A": {"[010]": 6.3, "[-100]": 6.3}, "highest_hop": 1, "migration_barrier_eV": {"r²SCAN": 2.27, "PBEsol": 2.54, "RPBE": 2.18}}}], "result": {"in the perfect crystal": {"carried_in_r²SCAN_by": "As in place of Mo, with one Mo vacancy", "activation_energy_eV": {"r²SCAN": 4.08, "PBEsol": 3.93, "RPBE": 3.66}}, "along [010]": {"carried_in_r²SCAN_by": "As in place of Mo, with one Mo vacancy", "activation_energy_eV": {"r²SCAN": 2.89, "PBEsol": 2.99, "RPBE": 2.5}}, "along [-100]": {"carried_in_r²SCAN_by": "As in place of Mo, with one Mo vacancy", "activation_energy_eV": {"r²SCAN": 2.89, "PBEsol": 2.99, "RPBE": 2.5}}, "segregation_energy_eV_negative_if_bound": {"r²SCAN": -2.22, "PBEsol": -2.05, "RPBE": -1.97}, "easiest_top_over_the_lowest_state_in_the_perfect_crystal_eV": {"r²SCAN": 0.67, "PBEsol": 0.94, "RPBE": 0.52}, "easiest_direction_less_the_perfect_crystal_eV": {"r²SCAN": -1.19, "PBEsol": -0.94, "RPBE": -1.16}, "agreement": "The methods agree on the sign. In r²SCAN, PBEsol and RPBE the activation energy is lower along the interface. They span 0.25 eV, or 21% of the largest.", "with_the_segregation_energy_counted": {"about": "That difference plus the segregation energy is the change in the activation energy of the flux of As, while it's dilute and in equilibrium with the perfect crystal. A strongly bound one soon fills its sites, and then gains less.", "easiest_direction_less_the_perfect_crystal_eV": {"r²SCAN": -3.41, "PBEsol": -3.0, "RPBE": -3.13}, "agreement": "The methods agree on the sign. In r²SCAN, PBEsol and RPBE that flux has a lower activation energy along the interface. They span 0.41 eV, or 12% of the largest."}, "log10_rates": {"about": "The common logarithm of (kT/h) exp(−E/kT), per second, with that activation energy as E. The prefactor is assumed, and entropies and correlation are left out, so it may be off by a few powers of ten.", "at_100_C": {"easiest direction": {"r²SCAN": -26.1, "PBEsol": -27.5, "RPBE": -20.9, "spread": 6.6}, "perfect crystal": {"r²SCAN": -42.2, "PBEsol": -40.2, "RPBE": -36.5, "spread": 5.7}}, "at_400_C": {"easiest direction": {"r²SCAN": -8.5, "PBEsol": -9.2, "RPBE": -5.6, "spread": 3.6}, "perfect crystal": {"r²SCAN": -17.4, "PBEsol": -16.3, "RPBE": -14.3, "spread": 3.1}}}}, "structures": {"of": "As in place of Mo, with one Mo vacancy, at the interface, relaxed in r²SCAN", "cell_A": [[6.3013, 6.3013, 0.0], [-6.3013, 6.3013, 0.0], [-0.3913, -0.3913, 23.6406]], "interface_at_z_A": 11.82, "symbols": "Ti N Ti N Ti N Ti N Ti N Ti N Ti N Ti N Ti N Mo Mo Mo Mo Mo Mo Mo Mo Ti N Ti N Ti N Ti N Ti N Ti N Ti N Ti N Ti N Ti N Ti N Ti N Ti N Ti N Ti N Ti N Ti N Ti N Ti N Ti N Ti N Ti N Ti N Ti N Ti N Ti N Ti N Mo Mo Mo Mo Mo Mo Mo Mo Mo Mo Mo Mo Mo Mo Mo Mo Mo Mo Mo Mo Mo Mo Mo Mo Mo Mo Mo Mo Mo Mo Mo Mo Mo Mo Mo Mo Mo Mo Mo Mo Mo Mo Mo Mo Mo Mo Mo Mo Mo Mo Mo Mo Mo Mo Mo Mo Mo Mo Mo Mo Mo Mo Mo Mo As", "lowest_form_A": [[6.43, -4.07, 19.22], [6.33, -6.25, 19.46], [2.11, 0.07, 19.35], [2.19, -2.01, 19.34], [4.27, -2.09, 19.35], [4.25, -4.17, 19.46], [10.57, 0.07, 19.35], [10.54, -2.02, 19.36], [6.41, 4.2, 19.25], [6.34, 2.15, 19.35], [8.4, 2.21, 19.25], [8.48, 0.04, 19.36], [8.42, -2.08, 19.26], [2.19, 2.15, 19.35], [4.27, 2.18, 19.27], [4.27, 0.07, 19.15], [6.38, 0.07, 19.27], [6.35, -2.0, 19.35], [5.86, 5.15, 21.56], [5.78, -4.72, 21.58], [9.35, 1.66, 21.56], [2.71, -1.48, 21.5], [2.71, 1.81, 21.5], [9.28, -1.22, 21.51], [6.01, -1.49, 21.5], [6.02, 1.83, 21.51], [6.36, 2.16, 12.89], [6.38, 0.04, 12.76], [8.46, 0.07, 12.9], [8.49, -2.01, 12.89], [4.27, 4.26, 12.9], [4.23, 2.18, 12.76], [4.32, 0.12, 12.94], [4.26, -2.05, 13.01], [6.4, -2.08, 12.96], [6.36, -4.14, 12.85], [8.42, -4.09, 12.96], [2.14, 0.07, 13.01], [2.08, -2.11, 12.95], [8.48, 2.13, 12.78], [4.3, -4.18, 12.96], [10.57, 0.07, 13.02], [6.31, -6.2, 12.96], [6.33, 4.29, 12.78], [6.37, 0.06, 14.99], [6.37, -2.03, 15.04], [8.48, -2.02, 15.06], [2.17, 2.17, 15.04], [4.26, 2.17, 14.99], [4.26, 0.07, 15.01], [4.26, -2.04, 15.02], [4.26, -4.14, 15.07], [6.36, -4.14, 15.07], [0.05, 0.06, 15.07], [2.16, 0.06, 15.02], [2.15, -2.04, 15.04], [8.46, 2.16, 15.03], [8.46, 0.06, 15.03], [10.54, 0.04, 15.08], [10.56, -2.04, 15.03], [6.35, 4.26, 15.03], [6.36, 2.16, 15.0], [6.34, -2.02, 17.17], [6.36, -4.14, 17.17], [2.18, 2.14, 17.17], [2.15, 0.06, 17.2], [4.25, 0.05, 17.18], [4.26, -2.05, 17.2], [4.26, -4.16, 17.23], [10.56, 0.07, 17.23], [6.34, -6.24, 17.23], [6.36, 4.26, 17.16], [2.18, -2.02, 17.18], [8.46, 2.16, 17.16], [8.49, 0.06, 17.2], [8.46, -2.04, 17.18], [10.56, -2.01, 17.2], [4.26, 2.17, 17.16], [6.35, 2.15, 17.12], [6.37, 0.06, 17.16], [1.26, 0.19, 23.04], [7.54, -2.96, 23.02], [4.39, -2.94, 23.04], [4.38, 0.19, 22.96], [4.39, 3.32, 23.0], [10.68, 0.18, 23.2], [7.52, 0.2, 23.0], [7.53, 3.33, 23.02], [3.21, 2.15, 1.0], [9.49, -1.01, 1.0], [6.35, -0.99, 1.0], [6.34, 2.15, 1.0], [6.36, 5.29, 1.02], [6.36, -4.14, 1.02], [9.49, 2.16, 1.02], [3.21, -0.99, 1.0], [4.77, 3.72, 2.55], [11.08, 0.58, 2.63], [7.92, 0.58, 2.55], [7.92, 3.73, 2.58], [1.63, 0.58, 2.56], [7.93, -2.57, 2.58], [4.77, -2.56, 2.56], [4.78, 0.58, 2.54], [9.49, 2.15, 4.18], [3.2, -1.0, 4.18], [6.35, 5.3, 4.18], [6.35, -4.15, 4.17], [6.34, -0.99, 4.17], [6.35, 2.15, 4.19], [3.2, 2.15, 4.17], [9.49, -1.0, 4.17], [4.76, -2.57, 5.72], [4.77, 0.57, 5.74], [1.62, 0.57, 5.72], [7.92, -2.58, 5.76], [7.92, 0.57, 5.72], [7.92, 3.73, 5.76], [4.77, 3.73, 5.72], [11.07, 0.57, 5.79], [6.36, -1.0, 7.33], [6.35, 2.15, 7.35], [3.2, 2.17, 7.33], [9.49, -1.0, 7.33], [9.49, 2.12, 7.34], [3.19, -1.0, 7.36], [6.32, 5.3, 7.34], [6.34, -4.16, 7.31], [7.94, 0.55, 8.84], [8.01, 3.82, 8.99], [4.74, 3.74, 8.85], [11.05, 0.55, 9.06], [4.88, -2.69, 8.78], [4.69, 0.5, 8.96], [1.51, 0.68, 8.78], [7.92, -2.58, 9.02], [9.26, 2.04, 10.56], [2.28, -0.1, 11.02], [6.24, 5.06, 10.57], [6.32, -4.17, 10.59], [6.4, -0.72, 10.58], [3.47, 2.2, 10.58], [9.38, -1.12, 10.52], [4.1, -1.91, 11.02], [6.35, 2.15, 10.18]], "top_of_the_easiest_route_A": [[6.43, -4.07, 19.22], [6.33, -6.25, 19.46], [2.11, 0.07, 19.35], [2.19, -2.01, 19.34], [4.27, -2.09, 19.35], [4.25, -4.17, 19.46], [10.57, 0.07, 19.35], [10.54, -2.02, 19.36], [6.41, 4.2, 19.25], [6.34, 2.15, 19.35], [8.4, 2.21, 19.25], [8.48, 0.04, 19.36], [8.42, -2.08, 19.26], [2.19, 2.15, 19.35], [4.27, 2.18, 19.27], [4.27, 0.07, 19.15], [6.38, 0.07, 19.27], [6.35, -2.0, 19.35], [5.86, 5.15, 21.56], [5.78, -4.72, 21.58], [9.35, 1.66, 21.56], [2.71, -1.48, 21.5], [2.71, 1.81, 21.5], [9.28, -1.22, 21.51], [6.01, -1.49, 21.5], [6.02, 1.83, 21.51], [6.34, 2.11, 12.7], [6.36, 0.03, 12.86], [8.51, 0.1, 13.0], [8.45, -2.06, 13.04], [4.33, 4.27, 12.95], [4.22, 2.15, 12.84], [4.27, 0.09, 12.98], [4.25, -2.06, 13.01], [6.35, -2.11, 12.98], [6.34, -4.18, 12.85], [8.38, -4.16, 12.97], [2.12, 0.02, 12.96], [2.05, -2.13, 12.94], [8.49, 2.12, 12.82], [4.31, -4.19, 13.0], [10.57, 0.07, 13.16], [6.3, -6.29, 12.96], [6.34, 4.23, 12.94], [6.36, 0.06, 15.02], [6.35, -2.05, 15.07], [8.46, -2.05, 15.06], [2.16, 2.14, 15.06], [4.26, 2.15, 15.02], [4.24, 0.05, 15.03], [4.25, -2.05, 15.04], [4.25, -4.15, 15.09], [6.36, -4.15, 15.1], [0.06, 0.04, 15.06], [2.13, 0.03, 15.01], [2.15, -2.06, 15.05], [8.44, 2.15, 15.06], [8.46, 0.05, 15.07], [10.57, 0.04, 15.14], [10.56, -2.06, 15.06], [6.35, 4.21, 15.09], [6.36, 2.14, 15.01], [6.33, -2.02, 17.2], [6.36, -4.15, 17.19], [2.17, 2.13, 17.19], [2.14, 0.05, 17.2], [4.24, 0.04, 17.18], [4.25, -2.06, 17.2], [4.25, -4.16, 17.24], [10.56, 0.06, 17.26], [6.34, -6.25, 17.25], [6.36, 4.25, 17.19], [2.17, -2.03, 17.19], [8.46, 2.15, 17.18], [8.48, 0.05, 17.21], [8.46, -2.05, 17.18], [10.56, -2.02, 17.22], [4.26, 2.16, 17.17], [6.34, 2.14, 17.19], [6.36, 0.06, 17.17], [1.27, 0.21, 23.03], [7.55, -2.94, 22.99], [4.4, -2.92, 23.03], [4.39, 0.2, 22.94], [4.4, 3.34, 22.99], [10.69, 0.2, 23.18], [7.53, 0.21, 22.99], [7.54, 3.35, 23.0], [3.23, 2.18, 0.98], [9.51, -0.98, 0.98], [6.36, -0.96, 0.97], [6.36, 2.17, 0.98], [6.38, 5.32, 1.0], [6.38, -4.11, 0.99], [9.5, 2.19, 1.0], [3.22, -0.96, 0.98], [4.8, 3.76, 2.53], [11.1, 0.62, 2.57], [7.94, 0.62, 2.53], [7.95, 3.77, 2.54], [1.66, 0.62, 2.53], [7.95, -2.53, 2.52], [4.8, -2.53, 2.53], [4.8, 0.62, 2.51], [9.52, 2.2, 4.15], [3.23, -0.95, 4.13], [6.38, 5.34, 4.14], [6.38, -4.1, 4.11], [6.37, -0.94, 4.12], [6.38, 2.2, 4.14], [3.24, 2.2, 4.14], [9.53, -0.95, 4.13], [4.8, -2.5, 5.67], [4.8, 0.64, 5.7], [1.66, 0.63, 5.66], [7.96, -2.51, 5.66], [7.96, 0.64, 5.69], [7.96, 3.79, 5.73], [4.81, 3.79, 5.7], [11.1, 0.63, 5.68], [6.38, -0.88, 7.27], [6.39, 2.22, 7.29], [3.28, 2.22, 7.3], [9.53, -0.94, 7.25], [9.51, 2.21, 7.31], [3.22, -0.93, 7.3], [6.38, 5.35, 7.28], [6.4, -4.07, 7.17], [8.0, 0.57, 8.84], [8.09, 3.96, 8.96], [4.74, 3.91, 8.87], [11.21, 0.77, 8.72], [4.94, -2.61, 8.74], [4.74, 0.58, 8.89], [1.56, 0.79, 8.74], [7.84, -2.6, 8.73], [9.22, 2.09, 10.61], [2.35, -0.06, 10.93], [6.42, 2.34, 10.03], [6.44, -3.98, 10.5], [6.38, -0.44, 10.74], [3.63, 2.14, 10.7], [4.12, -1.93, 10.99], [8.52, -1.89, 11.01], [10.44, -0.41, 10.64]]}, "run_times": ["search for forms and paths on the learned potential PET-MAD, 31 runs (127 to 147 atoms): 1 to 2,952 s each on 8 vCPUs (AMD EPYC 9755).", "search for forms and paths on the learned potential PET-MAD, 2 runs (145 to 147 atoms): 5,404 to 9,487 s each on 16 vCPUs (AMD EPYC 9755).", "force constants on the learned potential PET-MAD, from which DFT's optimiser starts, 17 runs (145 to 147 atoms): 49 to 252 s each on 8 vCPUs (AMD EPYC 9755).", "r²SCAN relaxations of forms, paths and saddles in the DFT code, 26 runs (145 to 147 atoms): 12 to 296 s each on one H100.", "r²SCAN single point, with a search for lower electronic states, in the DFT code, 16 runs (127 to 147 atoms): 36 to 66 s each on one H100.", "PBEsol stresses of the perfect crystal, for its lattice, in the DFT code (1 atoms): 5 s on 16 vCPUs (AMD EPYC).", "PBEsol single point, with a search for lower electronic states, in the DFT code, 9 runs (127 to 147 atoms): 25 to 35 s each on one H100.", "RPBE stresses of the perfect crystal, for its lattice, in the DFT code (1 atoms): 4 s on 16 vCPUs (AMD EPYC).", "RPBE single point, with a search for lower electronic states, in the DFT code, 9 runs (127 to 147 atoms): 20 to 30 s each on one H100.", "r²SCAN single point, with a search for lower electronic states, in the DFT code (146 atoms): 46 s on one H200.", "PBEsol single point, with a search for lower electronic states, in the DFT code (146 atoms): 37 s on one H200.", "RPBE single point, with a search for lower electronic states, in the DFT code (146 atoms): 33 s on one H200.", "r²SCAN relaxations of forms, paths and saddles in the DFT code, 5 runs (127 to 128 atoms): 578 to 1,567 s each on 8 vCPUs (AMD EPYC 9755).", "r²SCAN single point, with a search for lower electronic states, in the DFT code (128 atoms): 387 s on 16 vCPUs (AMD EPYC).", "PBEsol single point, with a search for lower electronic states, in the DFT code (128 atoms): 217 s on 16 vCPUs (AMD EPYC).", "RPBE single point, with a search for lower electronic states, in the DFT code (128 atoms): 160 s on 16 vCPUs (AMD EPYC)."]}